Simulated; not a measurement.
{"formula": "Li4AlOsO6", "space_group": "C2", "property": "refractive index and optical absorption", "method": {"name": "r²SCAN by independent particles, moved to HSE06's gap, without excitons, local fields, phonons or spin–orbit coupling", "program": "dft", "known_error": "We have no test on magnets, and in our tests on 54 other crystals with direct gaps over 1.2 eV, it missed the refractive index measured below the gap by 3% on average."}, "notes": ["In a magnet one shift for all transitions is crude, and those within an ion's own shell, which colour many such crystals, are missing. If p, d or f levels of Os form a band edge, spin–orbit coupling mixes them, which can brighten a weak or forbidden transition, though not one that parity forbids.", "Spin–orbit coupling, which is left out, may change the gap and this spectrum.", "The onsets share the error of HSE06's gap. In our one test on a magnet of a 4d or 5d metal HSE06's gap was about 2 eV wider than the measured one, and in 44 magnetic insulators of 3d metals it missed by 0.7 eV on average.", "The remaining notes are on the crystal's structure and ground state.", "A non-collinear magnetic order, of which none was calculated, may be lower.", "With spin–orbit coupling a gap in r²SCAN is usually too narrow, so it needn't be nearer the real one than the gap without.", "The magnetic orders were compared without spin–orbit coupling, which is strong on Os, and can change which is lowest.", "r²SCAN can choose the wrong magnetic order, or give one to a crystal that really has none."], "caution": "The crystal's structure or ground state is in some doubt; see the notes after the results.", "structure": {"cell": {"a": 5.018, "b": 8.679, "c": 5.044, "beta": 109.59}, "sites": [["Li", "2a", 0, 0, 0], ["Li", "2a", 0, 0.3189, 0], ["Li", "2a", 0, 0.6651, 0], ["Li", "2b", 0, 0.1599, 0.5], ["Al", "2b", 0, 0.8273, 0.5], ["Os", "2b", 0, 0.493, 0.5], ["O", "4c", 0.221, 0.6644, 0.7283], ["O", "4c", 0.2406, 0.8356, 0.2751], ["O", "4c", 0.2476, 0.9806, 0.7255]], "relaxed_in": "r²SCAN", "starting_structure": "a calculated one from the Open Quantum Materials Database"}, "values": {"refractive_index_at_long_wavelengths": 2.02, "electronic_permittivity": 4.09, "refractive_index_at_589_nm": 2.1, "refractive_index_at_589_nm_by_polarisation": {"nearly perpendicular to the ab plane": 2.0, "at 23° from b": 2.11, "at 23° from a": 2.19}, "birefringence_at_long_wavelengths": 0.136, "birefringence_at_589_nm": 0.186, "abbe_number": 12, "onset_of_direct_absorption_at_1_per_μm_eV": 2.9, "onset_above_band_gap_eV": 0.09, "onset_of_direct_absorption_at_10_per_μm_eV": 3.09, "direct_absorption_at_589_nm_per_μm": 0, "efficiency_of_an_ideal_solar_cell_0.5_μm_thick_by_direct_absorption_percent": 5.2}, "ground_state": {"method": "r²SCAN", "program": "dft", "energy_above_hull_meV_per_atom": 1, "magnetic_order": "antiferromagnetic"}, "notes_on_the_results": {"notes": ["Every transition is moved up by 1.31 eV, which makes the least direct gap 2.90 eV, as in HSE06. The band gap in HSE06 is 2.81 eV, and without phonons nothing is absorbed between the two.", "The transition across r²SCAN's least direct gap is weak: its Kane energy 2|p|²/m is 0.02 eV, as a mean over polarisations. No transition at that point up to 3.0 eV higher has a mean Kane energy of 1 eV.", "The polarisations' onsets lie close together: their spread, from where one reaches 1 per μm to where all do, is 0.05 eV.", "Up to 10 eV, the mean ε₂, smoothed by 0.1 eV, has 5 peaks, of which the lowest in energy and the most prominent are 2.0 at 3.3 eV, 3.6 at 5.0 eV, 3.8 at 5.7 eV and 6.4 at 8.8 eV.", "Sunlight (AM1.5G) offers 3.0 mA/cm² above the band gap of 2.81 eV, of which a film 500 nm thick on a mirror, with no reflection at its front, absorbs 2.3 by direct transitions. With only the radiative loss of a perfect absorber with that gap, a film's efficiency would be 5.2%.", "The remaining notes are on the crystal's structure and ground state.", "Without a U, the gap in r²SCAN of a compound with moments on an open d shell can be several times too narrow."]}, "run_times": {"this_property": ["HSE06 single point with band energies (24 atoms, 32 k-points, bands at 4 k-points, spin-polarised): 84 s on 16 vCPUs (Intel Xeon).", "r²SCAN single point with independent-particle optics (24 atoms, 256 k-points, 131 bands, k·p interpolation between the k-points, spin-polarised): 4.4 min on 16 vCPUs (Intel Xeon).", "r²SCAN single point with independent-particle optics (24 atoms, 256 k-points, 1 k-point for the optics, 41 empty bands, spin-polarised): 81 s on 16 vCPUs (Intel Xeon).", "Together these used 1.9 vCPU-hours."]}}